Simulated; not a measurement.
{"material": "amorphous Ti₀.₉Zr₀.₁O₁.₇₁N₀.₁₉ on SiGe", "family": "amorphous insulators on silicon, germanium and other cubic channels", "design": {"channel": "SiGe", "host": "Ti", "guest": "Zr", "share": 0.1, "nitrogen": 0.1}, "what": "one periodic stack of amorphous Ti₀.₉Zr₀.₁O₁.₇₁N₀.₁₉ and SiGe(001), with two interfaces", "formula": "Ti38Zr4Ge44N10O85Si44", "method": "A stack is periodic, with two abrupt interfaces on SiGe(001), and has no native oxide, interlayer, hydrogen or fixed charge. The insulator has just enough extra anions to take the electrons of the faces' cut bonds. The channel is an unstrained, ordered cell of eight atoms, and not a random alloy. The insulator was melted and quenched between the faces by the learned potential PET-MAD, with every mass set to 25 u, under restraints that keep the channel whole, its back bonds free of anions, the anions apart and the film unpolarised. Then r²SCAN relaxed it for up to about eight steps at one k-point, with the channel's inner planes held, and lined up the two sides by the potentials at their atoms. The insulator's edges are medians over 6 cells of the glass alone, which PET-MAD quenched and r²SCAN relaxed. They are from PBE0 with 1/ε∞ of exact exchange, in one snapshot of PET-MAD's zero-point and 300 K vibrations. The channel's edges are HSE06's at r²SCAN's lattice, with the valence edge raised as spin–orbit coupling raises r²SCAN's. The code is our DFT code, but for the channel's lattice and spin–orbit shift and the glass's ε∞, which are VASP's.", "check_against_measurements": {"summary": "This method failed its check, against internal photoemission from one group on 12 channels and photoemission from seven groups on silicon. Between channels, a change in the insulator's conduction edge over the channel's valence edge was 0.68 eV off (root mean square), where 0.5 was allowed and predicting no change gives 0.70. A change of insulator was 0.69 eV off for electrons, against 0.64, and 0.87 for holes, against 0.92. Without silica, both were about twice as far off as predicting no change. Against internal photoemission, the conduction edges of insulators other than silica lay 0.5 eV too low on silicon, on average, and 0.5 eV too high on germanium. Barriers for holes were 0.7 eV too high on average, and Al₂O₃'s and HfO₂'s on silicon 0.9 to 2.3 eV too high. Nine of the alloy channels weren't compared, SiGe among them. The channel's gap, which the barrier for electrons subtracts, is unchecked, as are the density, the permittivity and the bonds.", "properties": {}}, "caveats": ["The potential feels no long-range field, and it sets where the ions near the interface end up, and so the interface's dipole. Melting eight pairs again in r²SCAN moved their mean barriers by up to 0.7 eV, and the standard errors leave that out.", "A stack has a gap if r²SCAN gives it over 0.3 eV at its one k-point. The others are averaged in, and the mean is unsound if they are the majority.", "By our own rule, a cell is partly crystallised if its cations' strongest Bragg peak is over half a perfect crystal's. Glassy ones have 0.15 to 0.4 of it, and some lie between.", "The hybrid's gaps of these glasses can miss those of real films by about 2 eV either way. Silica's is 9.9 eV against a measured 8.9 (Afanas'ev and Stesmans, 2000)."], "this_stack": {"electron_barrier_ev": 0.325, "hole_barrier_ev": 2.872, "r2scan_gap_at_one_k_point_ev": 0.1}, "mean_of_all_stacks": {"electron_barrier_ev": 0.428, "hole_barrier_ev": 2.77, "percent_with_a_gap": 80.0}, "partly_crystallised": false, "strongest_bragg_peak_of_the_cations": 0.293, "mean_atom_of_the_channel_faces": {"bonds_to_insulator_anions": 2.0, "bonds_to_insulator_cations": 0.062, "bonds_along_the_face": 0.0, "share_with_under_four_bonds": 0.062}, "largest_force_left_ev_angstrom": 0.138, "quench_ps": 14.1, "structure_from_learned_potential": {"lattice_angstrom": [[11.106, 0.0, 0.0], [0.0, 11.106, 0.0], [0.0, 0.0, 31.438]], "sites_fractional": [["Si", 0.0048, 0.0515, 0.4487], ["Ge", 0.2258, 0.2459, 0.4328], ["Si", 0.0333, 0.5142, 0.4393], ["Ge", 0.2243, 0.7403, 0.4418], ["Si", 0.5433, 0.0161, 0.4486], ["Ge", 0.7369, 0.2247, 0.4399], ["Si", 0.5242, 0.5206, 0.4475], ["Ge", 0.7393, 0.7373, 0.4436], ["Si", 0.12, 0.382, 0.3888], ["Ge", 0.3876, 0.1185, 0.4027], ["Si", 0.1093, 0.8924, 0.4034], ["Ge", 0.3814, 0.6269, 0.4016], ["Si", 0.6143, 0.373, 0.4014], ["Ge", 0.881, 0.128, 0.393], ["Si", 0.62, 0.8731, 0.3991], ["Ge", 0.8843, 0.6236, 0.3994], ["Si", 0.0012, 0.2515, 0.3498], ["Ge", 0.2494, 0.0006, 0.3567], ["Si", 0.0033, 0.7563, 0.3556], ["Ge", 0.2557, 0.5078, 0.3526], ["Si", 0.5, 0.2478, 0.3551], ["Ge", 0.7461, 0.9973, 0.3541], ["Si", 0.5007, 0.7498, 0.3545], ["Ge", 0.7465, 0.4971, 0.3562], ["Si", 0.1223, 0.125, 0.3091], ["Ge", 0.3778, 0.375, 0.3091], ["Si", 0.1223, 0.625, 0.3091], ["Ge", 0.3778, 0.875, 0.3091], ["Si", 0.6223, 0.125, 0.3091], ["Ge", 0.8778, 0.375, 0.3091], ["Si", 0.6223, 0.625, 0.3091], ["Ge", 0.8778, 0.875, 0.3091], ["Si", 0.0027, 0.0, 0.265], ["Ge", 0.2472, 0.25, 0.265], ["Si", 0.0027, 0.5, 0.265], ["Ge", 0.2472, 0.75, 0.265], ["Si", 0.5027, 0.0, 0.265], ["Ge", 0.7472, 0.25, 0.265], ["Si", 0.5027, 0.5, 0.265], ["Ge", 0.7472, 0.75, 0.265], ["Si", 0.1223, 0.375, 0.2208], ["Ge", 0.3778, 0.125, 0.2208], ["Si", 0.1223, 0.875, 0.2208], ["Ge", 0.3778, 0.625, 0.2208], ["Si", 0.6223, 0.375, 0.2208], ["Ge", 0.8778, 0.125, 0.2208], ["Si", 0.6223, 0.875, 0.2208], ["Ge", 0.8778, 0.625, 0.2208], ["Si", 0.0027, 0.25, 0.1766], ["Ge", 0.2472, 0.0, 0.1766], ["Si", 0.0027, 0.75, 0.1766], ["Ge", 0.2472, 0.5, 0.1766], ["Si", 0.5027, 0.25, 0.1766], ["Ge", 0.7472, 0.0, 0.1766], ["Si", 0.5027, 0.75, 0.1766], ["Ge", 0.7472, 0.5, 0.1766], ["Si", 0.1223, 0.125, 0.1325], ["Ge", 0.3778, 0.375, 0.1325], ["Si", 0.1223, 0.625, 0.1325], ["Ge", 0.3778, 0.875, 0.1325], ["Si", 0.6223, 0.125, 0.1325], ["Ge", 0.8778, 0.375, 0.1325], ["Si", 0.6223, 0.625, 0.1325], ["Ge", 0.8778, 0.875, 0.1325], ["Si", 0.0032, 0.9941, 0.0869], ["Ge", 0.2444, 0.2567, 0.0883], ["Si", 0.9944, 0.5061, 0.0884], ["Ge", 0.2527, 0.7472, 0.0858], ["Si", 0.5042, 0.9974, 0.0869], ["Ge", 0.7523, 0.2481, 0.0884], ["Si", 0.5067, 0.4946, 0.0849], ["Ge", 0.752, 0.7471, 0.0894], ["Si", 0.109, 0.3791, 0.0448], ["Ge", 0.3858, 0.1392, 0.0464], ["Si", 0.1202, 0.8662, 0.0412], ["Ge", 0.3878, 0.6256, 0.0386], ["Si", 0.6379, 0.3697, 0.0408], ["Ge", 0.8779, 0.1213, 0.0436], ["Si", 0.6274, 0.8625, 0.0436], ["Ge", 0.8935, 0.6485, 0.043], ["Si", 0.021, 0.2255, 0.0007], ["Ge", 0.2361, 0.0269, 0.006], ["Si", 0.045, 0.7576, 0.9786], ["Ge", 0.22, 0.5216, 0.0012], ["Si", 0.5344, 0.2247, 0.9975], ["Ge", 0.7294, 0.0111, 0.9989], ["Si", 0.5433, 0.7203, 0.993], ["Ge", 0.7513, 0.5286, 0.9998], ["O", 0.3232, 0.0065, 0.9584], ["O", 0.6457, 0.1129, 0.652], ["N", 0.921, 0.1827, 0.7379], ["O", 0.5073, 0.7346, 0.5058], ["Ti", 0.4026, 0.249, 0.7694], ["O", 0.9488, 0.2057, 0.5503], ["Ti", 0.6907, 0.0225, 0.6047], ["N", 0.6325, 0.6135, 0.9668], ["O", 0.4667, 0.5121, 0.8964], ["O", 0.9213, 0.727, 0.9491], ["Ti", 0.8092, 0.4037, 0.851], ["O", 0.7245, 0.0686, 0.7895], ["O", 0.2638, 0.1633, 0.7641], ["O", 0.7221, 0.3102, 0.699], ["Ti", 0.4797, 0.8222, 0.8578], ["Zr", 0.3485, 0.3474, 0.5236], ["Ti", 0.8809, 0.2777, 0.6913], ["O", 0.4035, 0.4709, 0.5716], ["Ti", 0.1015, 0.05, 0.852], ["O", 0.8443, 0.023, 0.5772], ["O", 0.6821, 0.4211, 0.8839], ["O", 0.5901, 0.7069, 0.8732], ["Ti", 0.7891, 0.1049, 0.5189], ["O", 0.1212, 0.1478, 0.6988], ["N", 0.9659, 0.417, 0.8815], ["Ti", 0.2573, 0.0814, 0.5968], ["O", 0.7612, 0.3183, 0.793], ["Ti", 0.1352, 0.7301, 0.84], ["O", 0.0647, 0.6517, 0.8832], ["O", 0.125, 0.6184, 0.4557], ["O", 0.8055, 0.6093, 0.8829], ["O", 0.4028, 0.7285, 0.5749], ["Ti", 0.381, 0.3812, 0.9224], ["O", 0.4833, 0.1533, 0.8098], ["N", 0.6368, 0.0992, 0.5544], ["O", 0.1309, 0.1372, 0.9869], ["O", 0.4812, 0.4898, 0.4961], ["O", 0.4784, 0.3626, 0.7299], ["O", 0.9809, 0.0579, 0.8966], ["O", 0.3233, 0.3775, 0.795], ["N", 0.0981, 0.1696, 0.4639], ["Ti", 0.6265, 0.5736, 0.9054], ["Ti", 0.9653, 0.2331, 0.9], ["O", 0.3909, 0.2355, 0.8934], ["O", 0.2629, 0.4293, 0.8761], ["Ti", 0.1144, 0.3987, 0.8512], ["O", 0.265, 0.3988, 0.647], ["O", 0.8902, 0.9043, 0.6586], ["O", 0.9528, 0.9156, 0.7504], ["O", 0.3058, 0.0457, 0.6492], ["Ti", 0.4922, 0.5249, 0.7491], ["O", 0.0719, 0.8781, 0.9493], ["Ti", 0.8369, 0.716, 0.8317], ["O", 0.9017, 0.6963, 0.716], ["O", 0.8976, 0.4423, 0.7249], ["O", 0.6826, 0.7334, 0.6745], ["O", 0.4709, 0.9729, 0.4919], ["Ti", 0.5748, 0.0166, 0.769], ["Ti", 0.9348, 0.5763, 0.9172], ["O", 0.0059, 0.3834, 0.6617], ["O", 0.3615, 0.9788, 0.5615], ["O", 0.9353, 0.6257, 0.6419], ["O", 0.3584, 0.2026, 0.5706], ["Zr", 0.5227, 0.735, 0.6315], ["Ti", 0.5819, 0.2287, 0.685], ["Ti", 0.4966, 0.6095, 0.5463], ["Ti", 0.9864, 0.546, 0.6899], ["Ti", 0.6592, 0.7477, 0.7374], ["O", 0.1352, 0.2056, 0.6148], ["O", 0.1217, 0.6308, 0.9738], ["O", 0.9112, 0.0149, 0.4865], ["Ti", 0.1987, 0.4891, 0.7626], ["O", 0.6423, 0.6059, 0.4471], ["O", 0.1868, 0.7865, 0.7772], ["O", 0.4702, 0.5693, 0.6591], ["O", 0.1712, 0.3555, 0.7241], ["O", 0.0238, 0.1094, 0.8045], ["Ti", 0.9251, 0.9013, 0.9185], ["N", 0.483, 0.9724, 0.8882], ["O", 0.9157, 0.1496, 0.6517], ["O", 0.3574, 0.9111, 0.7392], ["N", 0.334, 0.5919, 0.7629], ["O", 0.5271, 0.5064, 0.8039], ["O", 0.3769, 0.8087, 0.6594], ["Ti", 0.987, 0.11, 0.5953], ["Ti", 0.1496, 0.2973, 0.6638], ["Ti", 0.3586, 0.7729, 0.7757], ["O", 0.6372, 0.913, 0.7321], ["O", 0.291, 0.3638, 0.4633], ["O", 0.2675, 0.7971, 0.4927], ["Ti", 0.4734, 0.1036, 0.538], ["O", 0.2624, 0.0589, 0.8454], ["Zr", 0.9861, 0.0168, 0.6988], ["O", 0.1647, 0.3281, 0.5329], ["O", 0.1245, 0.8816, 0.6981], ["O", 0.1084, 0.5974, 0.7236], ["O", 0.0763, 0.3503, 0.7956], ["Ti", 0.7695, 0.4574, 0.7606], ["O", 0.8536, 0.4899, 0.9574], ["O", 0.2648, 0.4292, 0.9585], ["O", 0.616, 0.8809, 0.608], ["O", 0.8072, 0.9558, 0.9523], ["O", 0.9911, 0.4278, 0.4776], ["O", 0.7354, 0.7543, 0.7898], ["N", 0.5928, 0.0916, 0.976], ["Zr", 0.3666, 0.5346, 0.8354], ["O", 0.5143, 0.1338, 0.7308], ["Ti", 0.4166, 0.441, 0.6311], ["O", 0.4589, 0.2207, 0.4993], ["Ti", 0.8486, 0.1671, 0.7959], ["O", 0.8184, 0.251, 0.4894], ["Ti", 0.033, 0.2869, 0.5065], ["O", 0.8231, 0.5322, 0.8079], ["O", 0.847, 0.2291, 0.8563], ["O", 0.1078, 0.0062, 0.5843], ["Ti", 0.4774, 0.9755, 0.9473], ["O", 0.1019, 0.8851, 0.8547], ["O", 0.9857, 0.7201, 0.8033], ["N", 0.6689, 0.0905, 0.4644], ["O", 0.8552, 0.8406, 0.8687], ["O", 0.1668, 0.55, 0.8179], ["Ti", 0.8459, 0.7505, 0.6642], ["Ti", 0.2907, 0.9163, 0.6873], ["O", 0.4978, 0.8866, 0.8043], ["Ti", 0.3927, 0.8358, 0.5262], ["O", 0.5076, 0.3111, 0.6432], ["Ti", 0.0412, 0.7818, 0.7482], ["N", 0.3395, 0.73, 0.8393], ["O", 0.6071, 0.6218, 0.585], ["O", 0.9519, 0.2601, 0.9568], ["O", 0.4904, 0.8123, 0.957], ["O", 0.4863, 0.32, 0.9624], ["Ti", 0.4085, 0.1077, 0.8609], ["O", 0.6635, 0.5573, 0.735], ["Ti", 0.1113, 0.2197, 0.7574], ["O", 0.5041, 0.7132, 0.743], ["O", 0.1109, 0.2338, 0.8732]]}, "structure_after_r2scan": {"lattice_angstrom": [[11.106, 0.0, 0.0], [0.0, 11.106, 0.0], [0.0, 0.0, 31.438]], "sites_fractional": [["Si", 0.0048, 0.0503, 0.4499], ["Ge", 0.2246, 0.2401, 0.4329], ["Si", 0.0309, 0.5073, 0.4395], ["Ge", 0.2199, 0.7328, 0.4416], ["Si", 0.5368, 0.0054, 0.4461], ["Ge", 0.7287, 0.2208, 0.4398], ["Si", 0.524, 0.5188, 0.447], ["Ge", 0.7399, 0.7301, 0.4479], ["Si", 0.1196, 0.3773, 0.3891], ["Ge", 0.3854, 0.1148, 0.4018], ["Si", 0.1083, 0.8883, 0.4043], ["Ge", 0.3805, 0.6253, 0.4018], ["Si", 0.6123, 0.3707, 0.4007], ["Ge", 0.8793, 0.1278, 0.3942], ["Si", 0.6245, 0.862, 0.399], ["Ge", 0.8832, 0.6199, 0.3998], ["Si", 0.9989, 0.2501, 0.3502], ["Ge", 0.2462, 0.997, 0.3566], ["Si", 0.0008, 0.7537, 0.356], ["Ge", 0.2538, 0.505, 0.3529], ["Si", 0.4976, 0.2462, 0.3548], ["Ge", 0.7449, 0.995, 0.3545], ["Si", 0.4991, 0.7486, 0.354], ["Ge", 0.7458, 0.4966, 0.3564], ["Si", 0.1223, 0.125, 0.3091], ["Ge", 0.3778, 0.375, 0.3091], ["Si", 0.1223, 0.625, 0.3091], ["Ge", 0.3778, 0.875, 0.3091], ["Si", 0.6223, 0.125, 0.3091], ["Ge", 0.8778, 0.375, 0.3091], ["Si", 0.6223, 0.625, 0.3091], ["Ge", 0.8778, 0.875, 0.3091], ["Si", 0.0027, 0.0, 0.265], ["Ge", 0.2472, 0.25, 0.265], ["Si", 0.0027, 0.5, 0.265], ["Ge", 0.2472, 0.75, 0.265], ["Si", 0.5027, 0.0, 0.265], ["Ge", 0.7472, 0.25, 0.265], ["Si", 0.5027, 0.5, 0.265], ["Ge", 0.7472, 0.75, 0.265], ["Si", 0.1223, 0.375, 0.2208], ["Ge", 0.3778, 0.125, 0.2208], ["Si", 0.1223, 0.875, 0.2208], ["Ge", 0.3778, 0.625, 0.2208], ["Si", 0.6223, 0.375, 0.2208], ["Ge", 0.8778, 0.125, 0.2208], ["Si", 0.6223, 0.875, 0.2208], ["Ge", 0.8778, 0.625, 0.2208], ["Si", 0.0027, 0.25, 0.1766], ["Ge", 0.2472, 0.0, 0.1766], ["Si", 0.0027, 0.75, 0.1766], ["Ge", 0.2472, 0.5, 0.1766], ["Si", 0.5027, 0.25, 0.1766], ["Ge", 0.7472, 0.0, 0.1766], ["Si", 0.5027, 0.75, 0.1766], ["Ge", 0.7472, 0.5, 0.1766], ["Si", 0.1223, 0.125, 0.1325], ["Ge", 0.3778, 0.375, 0.1325], ["Si", 0.1223, 0.625, 0.1325], ["Ge", 0.3778, 0.875, 0.1325], ["Si", 0.6223, 0.125, 0.1325], ["Ge", 0.8778, 0.375, 0.1325], ["Si", 0.6223, 0.625, 0.1325], ["Ge", 0.8778, 0.875, 0.1325], ["Si", 0.0029, 0.9937, 0.0871], ["Ge", 0.2431, 0.2573, 0.0889], ["Si", 0.9932, 0.5069, 0.0881], ["Ge", 0.2531, 0.7477, 0.0866], ["Si", 0.5031, 0.9971, 0.0875], ["Ge", 0.7525, 0.248, 0.0886], ["Si", 0.5052, 0.4944, 0.085], ["Ge", 0.7517, 0.7483, 0.0894], ["Si", 0.1075, 0.3779, 0.045], ["Ge", 0.3846, 0.1392, 0.0473], ["Si", 0.1222, 0.8666, 0.0419], ["Ge", 0.3847, 0.624, 0.0384], ["Si", 0.6357, 0.3679, 0.0412], ["Ge", 0.8758, 0.1197, 0.0432], ["Si", 0.6257, 0.8614, 0.0438], ["Ge", 0.8886, 0.6471, 0.0412], ["Si", 0.0214, 0.2238, 0.0013], ["Ge", 0.2374, 0.0254, 0.008], ["Si", 0.0291, 0.7509, 0.9841], ["Ge", 0.2153, 0.521, 0.0018], ["Si", 0.5294, 0.2248, 0.999], ["Ge", 0.7236, 0.0104, 0.9994], ["Si", 0.54, 0.7188, 0.9937], ["Ge", 0.746, 0.5248, 0.9998], ["O", 0.3218, 0.0023, 0.9595], ["O", 0.6483, 0.1051, 0.6516], ["N", 0.9204, 0.1803, 0.7378], ["O", 0.5055, 0.7279, 0.5044], ["Ti", 0.4014, 0.2446, 0.7689], ["O", 0.958, 0.2194, 0.5525], ["Ti", 0.688, 0.0171, 0.6028], ["N", 0.6276, 0.6115, 0.9668], ["O", 0.4627, 0.5077, 0.8964], ["O", 0.9142, 0.7204, 0.9488], ["Ti", 0.8052, 0.3984, 0.8506], ["O", 0.7217, 0.063, 0.7899], ["O", 0.2619, 0.1587, 0.7652], ["O", 0.7209, 0.3006, 0.6991], ["Ti", 0.4762, 0.8208, 0.8562], ["Zr", 0.3508, 0.3438, 0.522], ["Ti", 0.88, 0.2705, 0.6904], ["O", 0.4087, 0.4628, 0.5717], ["Ti", 0.0979, 0.0448, 0.8521], ["O", 0.8382, 0.0289, 0.5752], ["O", 0.6787, 0.4178, 0.8838], ["O", 0.5844, 0.7063, 0.8744], ["Ti", 0.772, 0.0967, 0.5139], ["O", 0.1218, 0.141, 0.699], ["N", 0.9621, 0.4117, 0.8811], ["Ti", 0.2545, 0.0722, 0.5945], ["O", 0.759, 0.3128, 0.7927], ["Ti", 0.1308, 0.7255, 0.8384], ["O", 0.0576, 0.6473, 0.8811], ["O", 0.1233, 0.6105, 0.4563], ["O", 0.801, 0.6046, 0.8823], ["O", 0.4021, 0.7179, 0.5736], ["Ti", 0.3764, 0.3789, 0.9229], ["O", 0.4815, 0.1539, 0.8097], ["N", 0.6242, 0.0881, 0.5541], ["O", 0.1333, 0.1371, 0.9891], ["O", 0.477, 0.4843, 0.4951], ["O", 0.4801, 0.357, 0.73], ["O", 0.9796, 0.0521, 0.8969], ["O", 0.3237, 0.3744, 0.7943], ["N", 0.1001, 0.1662, 0.4661], ["Ti", 0.6233, 0.5716, 0.9054], ["Ti", 0.9627, 0.2301, 0.8998], ["O", 0.3887, 0.2279, 0.8958], ["O", 0.2604, 0.4232, 0.8753], ["Ti", 0.1103, 0.3936, 0.8507], ["O", 0.266, 0.394, 0.6484], ["O", 0.8885, 0.8978, 0.6569], ["O", 0.9533, 0.9141, 0.7488], ["O", 0.3026, 0.034, 0.6475], ["Ti", 0.4904, 0.5184, 0.7491], ["O", 0.053, 0.8765, 0.9549], ["Ti", 0.8361, 0.711, 0.8319], ["O", 0.8994, 0.6942, 0.7145], ["O", 0.8941, 0.4399, 0.7226], ["O", 0.6813, 0.7245, 0.6745], ["O", 0.4628, 0.9633, 0.4895], ["Ti", 0.5742, 0.0106, 0.768], ["Ti", 0.9296, 0.5737, 0.9174], ["O", 0.0072, 0.3771, 0.661], ["O", 0.3576, 0.9676, 0.5608], ["O", 0.932, 0.618, 0.6405], ["O", 0.3525, 0.1926, 0.5685], ["Zr", 0.525, 0.7259, 0.6292], ["Ti", 0.5816, 0.2192, 0.6841], ["Ti", 0.4974, 0.6036, 0.5449], ["Ti", 0.9867, 0.5375, 0.6871], ["Ti", 0.6586, 0.7406, 0.7372], ["O", 0.1363, 0.1975, 0.6155], ["O", 0.1139, 0.6288, 0.9756], ["O", 0.9094, 0.0166, 0.4874], ["Ti", 0.1953, 0.4855, 0.7615], ["O", 0.648, 0.5936, 0.4518], ["O", 0.1831, 0.7804, 0.7758], ["O", 0.4737, 0.5603, 0.6579], ["O", 0.1687, 0.349, 0.7243], ["O", 0.0197, 0.1045, 0.8049], ["Ti", 0.9183, 0.8979, 0.9201], ["N", 0.4774, 0.9682, 0.8873], ["O", 0.9159, 0.1449, 0.6512], ["O", 0.353, 0.9011, 0.7362], ["N", 0.3312, 0.5873, 0.7608], ["O", 0.5245, 0.5025, 0.8043], ["O", 0.3747, 0.7938, 0.6574], ["Ti", 0.984, 0.1098, 0.5927], ["Ti", 0.151, 0.2897, 0.6632], ["Ti", 0.3538, 0.7669, 0.774], ["O", 0.6375, 0.9067, 0.7317], ["O", 0.2885, 0.3592, 0.463], ["O", 0.261, 0.7869, 0.4935], ["Ti", 0.4655, 0.0935, 0.5352], ["O", 0.2592, 0.0562, 0.8464], ["Zr", 0.9871, 0.0092, 0.6962], ["O", 0.17, 0.3358, 0.5351], ["O", 0.121, 0.8715, 0.6958], ["O", 0.104, 0.5918, 0.7231], ["O", 0.0745, 0.3441, 0.7954], ["Ti", 0.7692, 0.4506, 0.7598], ["O", 0.8476, 0.4858, 0.9569], ["O", 0.2595, 0.4315, 0.9578], ["O", 0.6191, 0.8718, 0.6084], ["O", 0.7969, 0.9532, 0.9518], ["O", 0.9862, 0.4229, 0.4784], ["O", 0.7313, 0.7478, 0.7902], ["N", 0.5862, 0.091, 0.9772], ["Zr", 0.3643, 0.5294, 0.8355], ["O", 0.513, 0.1277, 0.7302], ["Ti", 0.4172, 0.4331, 0.6304], ["O", 0.4571, 0.215, 0.4979], ["Ti", 0.8464, 0.1619, 0.7956], ["O", 0.8005, 0.2457, 0.4918], ["Ti", 0.0417, 0.2888, 0.508], ["O", 0.8229, 0.5253, 0.8073], ["O", 0.8434, 0.2237, 0.8561], ["O", 0.1041, 0.005, 0.5803], ["Ti", 0.4747, 0.9738, 0.9473], ["O", 0.1022, 0.8796, 0.8542], ["O", 0.9828, 0.7177, 0.8017], ["N", 0.6609, 0.082, 0.4637], ["O", 0.8541, 0.8336, 0.8685], ["O", 0.1661, 0.5445, 0.8171], ["Ti", 0.8434, 0.744, 0.6625], ["Ti", 0.2882, 0.9029, 0.6839], ["O", 0.494, 0.8867, 0.8029], ["Ti", 0.389, 0.8271, 0.5244], ["O", 0.5046, 0.3007, 0.6428], ["Ti", 0.0374, 0.7769, 0.7465], ["N", 0.3367, 0.7264, 0.8377], ["O", 0.6103, 0.6177, 0.583], ["O", 0.9537, 0.2566, 0.9568], ["O", 0.4872, 0.8123, 0.9583], ["O", 0.4789, 0.3205, 0.9643], ["Ti", 0.4058, 0.1063, 0.8606], ["O", 0.6614, 0.5503, 0.7354], ["Ti", 0.1098, 0.2131, 0.7569], ["O", 0.5041, 0.7071, 0.7448], ["O", 0.1078, 0.23, 0.8731]]}, "definitions": "The barrier for holes is the channel's valence edge less the insulator's, and that for electrons is the insulator's conduction edge less the channel's. By our own rule, the glass's valence edge passes over one filled level for every 20 anions, which in oxides usually puts it 0.2 to 0.7 eV under the highest, and with nitrogen can put it further. Its conduction edge passes over up to as many empty levels that are spread over fewer than ten atoms.", "run_times": ["r²SCAN and HSE06 on the channel's crystal in our DFT code (8 atoms): 40 s on 16 vCPUs (AMD EPYC).", "melt, quench and vibrations of the glass with PET-MAD, 6 runs (105 atoms): 2,670 to 7,384 s each on 4 vCPUs (AMD EPYC).", "r²SCAN relaxation of the glass in our DFT code, 6 runs (105 atoms): 166 to 829 s each on 16 vCPUs (AMD EPYC, Intel Xeon).", "levels of the glass in our DFT code, once with HSE06 and twice with dielectric-dependent PBE0, 6 runs (105 atoms): 437 to 533 s each on 16 vCPUs (AMD EPYC, Intel Xeon).", "melt and quench of the insulator on the channel with PET-MAD, 10 runs (225 atoms): 914 to 1,251 s each on 16 vCPUs (AMD EPYC, Intel Xeon).", "r²SCAN relaxation of the stack in our DFT code, 10 runs (225 atoms): 225 to 494 s each on 16 vCPUs (AMD EPYC, Intel Xeon)."]}